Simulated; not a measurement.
{"formula": "PuTiBr6", "space_group": "C2/m", "property": "band gap", "method": {"name": "HSE06, without phonons or spin–orbit coupling", "program": "dft", "known_error": "We have no test on such magnets, and in our tests on four magnetic dioxides of actinides HSE06 missed the measured gap by 0.3 eV on average."}, "notes": ["The least direct gap is taken within one spin.", "HSE06 can hold up moments and open a false gap in a compound that is really a metal, as many with one d electron or a mixed valence are.", "Spin–orbit coupling, which is left out, splits a partly filled f shell, and may change this gap markedly.", "Coordinates of k are in the reciprocal axes of the conventional cell.", "The remaining notes are on the crystal's structure and ground state.", "A partly filled 5f shell has several states in r²SCAN, and a calculation can end in one that is up to 0.1 eV per atom above the lowest, with another gap and another ranking of the magnetic orders.", "r²SCAN puts the filled 5f levels of plutonium too high and the empty ones too low, so the real gap may be much wider than r²SCAN's, as it was by 1.5 to 2 eV in our tests of three dioxides.", "r²SCAN+U+rVV10 can choose the wrong magnetic order, or give one to a crystal that really has none."], "caution": "The crystal's structure or ground state is in some doubt; see the notes after the results.", "values": {"band_gap_eV": 2.39, "gap_type": "indirect", "valence_top_at": "zone-boundary point k = (0, 0, 0.5)", "conduction_bottom_at": "zone-boundary point k = (0.5, 0.5, −0.5)", "least_direct_gap_eV": 2.56, "least_direct_gap_at": "zone-boundary point k = (0, 1, 0.5)", "band_gap_with_spin_orbit_eV": null, "sizes_of_the_largest_moments_within_atomic_spheres_μB": {"Pu": 4.81, "Ti": 0.87}}, "structure": {"cell": {"a": 6.776, "b": 11.543, "c": 6.713, "beta": 107.46}, "sites": [["Pu", "2a", 0, 0, 0], ["Ti", "2d", 0, 0.5, 0.5], ["Br", "4i", 0.255, 0, 0.7269], ["Br", "8j", 0.2207, 0.3383, 0.7366]], "relaxed_in": "r²SCAN+U+rVV10 (U = 1.4 eV on Ti)", "starting_structure": "a calculated one from the Alexandria database"}, "ground_state": {"method": "r²SCAN+U+rVV10", "program": "dft", "energy_above_hull_meV_per_atom": 65, "band_gap_eV": 0.83, "band_gap_with_spin_orbit_eV": 0.64, "magnetic_order": "ferromagnetic", "kind_of_order_is_decided_in_this_method": false}, "notes_on_the_results": {"notes": ["Both edges belong to the majority spin.", "HSE06 with spin–orbit coupling isn't set up here for magnets. The change that the coupling makes in r²SCAN+U+rVV10 would leave a gap of 2.19 eV, but what it does to this partly filled shell there needn't hold in HSE06.", "The remaining notes are on the crystal's structure and ground state.", "The ground state's moments on plutonium are the spins alone, without the orbital moments that spin–orbit coupling brings. The real moments on plutonium, and their order, may be quite different, or they may vanish.", "The magnetic order is undecided, since the lowest states are too close to rank with confidence."]}, "run_times": {"this_property": ["HSE06 single point with band energies, 2 runs (8 atoms, 3×3×3 k-mesh, bands at 6 k-points, spin-polarised): 2.7 to 5.1 min each on 16 vCPUs (Intel Xeon).", "PBEsol+U single point, 2 runs (8 atoms, 12 k-points, spin-polarised): 18 to 29 s each on 4 vCPUs (Intel Xeon).", "PBEsol+U search for the lowest filling of the orbitals (8 atoms, 12 k-points, spin-polarised, light settings): 40 s on 4 vCPUs (Intel Xeon).", "Together these used 2.2 vCPU-hours."]}}